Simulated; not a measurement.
{"formula": "Cs2BaZn3F12", "space_group": "R-3m", "property": "band gap", "method": {"name": "HSE06, without phonons or spin–orbit coupling", "program": "dft", "known_error": "In our tests HSE06 and r²SCAN disagreed on which magnets are half-metals, as on Co₂MnSi and Co₂FeSi, and we have no test of one spin's gap against measurement."}, "notes": ["HSE06 exaggerates a metal's splitting of the spins, and can make a half-metal of one that really has no such gap, or no moments.", "The calculation keeps the crystal's symmetry, so it could miss a gap that needs orbitals or charges to order, or atoms to pair.", "The remaining notes are on the crystal's structure and ground state.", "Without a U, r²SCAN can turn an insulating oxide or halide with moments into a metal.", "r²SCAN can give a metal moments that are too large, or that the real one lacks, and can choose the wrong order."], "caution": "The crystal's structure or ground state is in some doubt; see the notes after the results.", "values": {"band_gap_eV": 0.0, "gap_of_one_spin_eV": 8.19, "sizes_of_the_largest_moments_within_atomic_spheres_μB": {"Zn": 0.21, "F": 0.15}}, "structure": {"cell": {"a": 7.602, "c": 17.664}, "sites": [["Cs", "6c", 0, 0, 0.393], ["Ba", "3a", 0, 0, 0], ["Zn", "9d", 0.5, 0, 0.5], ["F", "18h", 0.124, 0.876, 0.1486], ["F", "18h", 0.1482, 0.8518, 0.728]], "relaxed_in": "r²SCAN", "starting_structure": "a calculated one from the Alexandria database"}, "ground_state": {"method": "r²SCAN", "program": "dft", "energy_above_hull_meV_per_atom": 13, "band_gap_eV": 0.0, "magnetic_order": "ferromagnetic", "kind_of_order_is_decided_in_this_method": false}, "notes_on_the_results": {"notes": ["The bands touch, cross or nearly do, so any gap is under 0.05 eV.", "The band edges aren't followed once the gap has closed, so how far the bands overlap or have crossed is unknown.", "It is a half-metal in HSE06: the majority spin has a gap of 8.19 eV, with the Fermi level about 1.1 eV above the gap's lower edge.", "In r²SCAN it is a half-metal too.", "The remaining notes are on the crystal's structure and ground state.", "The magnetic order is undecided, since the lowest states are too close to rank with confidence.", "The ground state's Fermi level lies about 0.3 eV below a gap of about 6.1 eV, with 2 holes between them for every 18 atoms."]}, "run_times": {"this_property": ["HSE06 single point with band energies (18 atoms, 4×4×4 k-mesh, bands at 5 k-points, spin-polarised): 2.5 min on 16 vCPUs (Intel Xeon)."]}}